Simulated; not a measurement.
{"formula": "In6S7", "space_group": "P2_1/m", "property": "relaxed structure and ground state", "method": {"name": "AM05", "program": "VASP 6.6.1", "in_general": "The crystal is relaxed with density functional theory in VASP, a plane-wave PAW code, using AM05, a GGA functional, with spin. DFT starts from a learned potential's guess (PET-MAD or PET-OMat) where that lies near the starting structure, and from the starting structure too where the guess goes far. A few collinear magnetic orders are tried wherever a moment survives, and the relaxation keeps the starting symmetry unless such an order lowers it. All this is at 0 K, for perfectly ordered crystals, without zero-point energy, spin–orbit coupling, a Hubbard U or long-range dispersion forces. VASP gives the energies, forces and stresses, and our own optimiser moves the atoms and the cell, with the stress corrected for the finite cutoff."}, "structure": {"cell": {"a": 9.091, "b": 3.886, "c": 17.245, "beta": 101.9}, "sites": [["In", "2e", 0.0241, 0.25, 0.1036], ["In", "2e", 0.0651, 0.25, 0.6211], ["In", "2e", 0.3268, 0.25, 0.9681], ["In", "2e", 0.4651, 0.25, 0.7744], ["In", "2e", 0.646, 0.25, 0.454], ["In", "2e", 0.8149, 0.25, 0.6894], ["S", "2e", 0.1148, 0.25, 0.8465], ["S", "2e", 0.1639, 0.25, 0.4942], ["S", "2e", 0.2448, 0.25, 0.2269], ["S", "2e", 0.5363, 0.25, 0.0904], ["S", "2e", 0.5556, 0.25, 0.5901], ["S", "2e", 0.7553, 0.25, 0.3254], ["S", "2e", 0.8315, 0.25, 0.9684]], "relaxed_in": "AM05", "starting_structure": "a measured one from the Crystallography Open Database", "before_relaxation": {"space_group": "P2_1/m", "cell": {"a": 9.09, "b": 3.887, "c": 17.192, "beta": 101.95}, "sites": [["In", "2e", 0.0213, 0.25, 0.1044], ["In", "2e", 0.0662, 0.25, 0.6214], ["In", "2e", 0.3281, 0.25, 0.9682], ["In", "2e", 0.4704, 0.25, 0.7747], ["In", "2e", 0.6447, 0.25, 0.4535], ["In", "2e", 0.8181, 0.25, 0.6889], ["S", "2e", 0.1174, 0.25, 0.8461], ["S", "2e", 0.1654, 0.25, 0.4947], ["S", "2e", 0.2403, 0.25, 0.2283], ["S", "2e", 0.5359, 0.25, 0.0895], ["S", "2e", 0.5562, 0.25, 0.5906], ["S", "2e", 0.7563, 0.25, 0.3257], ["S", "2e", 0.8311, 0.25, 0.9675]]}}, "values": {"volume_Å3_per_atom": 22.93, "density_g_per_cm3": 5.09, "band_gap_eV": 0.16, "least_direct_gap_eV": 0.16, "magnetic_order": "none"}, "measured": ["Measured at an unlisted temperature: a = 9.090 Å, b = 3.887 Å, c = 17.192 Å and β = 101.95° (Hogg and Duffin, Acta Crystallographica 23, 111, 1967; COD 2310405). The relaxed volume is 0.3% larger. In the measured cell, the relaxed fractional coordinates put every atom within 0.06 Å of its measured place."], "notes_on_the_results": {"notes": ["Relaxed In₆S₇: space group P2_1/m, 26 atoms in the primitive cell, 22.93 Å³ per atom, 5.09 g/cm³", "Neighbours: In1, In3 and In5 have 6 S at 2.53 to 2.78 Å [InS₆ octahedron, angles 84 to 99°]. In2 has 5 S (1 at 2.53, 2 at 2.58 and 2 at 3.22 Å) and 1 In at 2.77 Å [1 more S at 3.82 Å]. In4 has 7 S at 3.04 to 3.44 Å [1 more S at 3.65 Å]. In6 has 3 S (2 at 2.54 and 1 at 2.61 Å) and 1 In at 2.77 Å [InS₃, with angles of 96 and 100°]. S1 has 3 In (1 at 2.54 and 2 at 2.56 Å). S2 and S3 have 5 In (3 at 2.53 to 2.63 and 2 at 3.22 to 3.28 Å). S4 and S6 have 5 In (3 at 2.53 to 2.62 and 2 at 3.04 to 3.05 Å). S5 has 5 In (4 at 2.61 to 2.67 and 1 at 3.44 Å). S7 has 5 In (1 at 2.61, 2 at 2.77 and 2 at 2.78 Å).", "Elemental S couldn't be calculated in AM05, so there is no formation energy.", "Magnetism: no moments survive from a start with parallel spins.", "Band gap (AM05): 0.16 eV, direct, at the zone-boundary point k = (0, 0, 0.5). Here k is in the reciprocal axes of the conventional cell."]}, "run_times": {"this_calculation": ["The learned potential PET-MAD, first guess at the structure, which DFT may not use (26 atoms): 12 s on 4 vCPUs (Intel Xeon).", "VASP, AM05 single point (26 atoms, 8 k-points, spin-polarised, light settings): 2.3 min on 32 vCPUs (AMD EPYC).", "The learned potential PET-OMat, finite-difference Hessian to precondition DFT's relaxation, 2 runs (26 atoms): 14 to 19 s each on 4 vCPUs (AMD EPYC).", "VASP, AM05 relaxation, 2 runs (26 atoms): 6.2 min (36 k-points, 3 steps) and 37 min (16 k-points, 5 steps) on 32 vCPUs (AMD EPYC).", "VASP, AM05 single point with band energies (26 atoms, 36 k-points, bands at 99 k-points): 15 min on 32 vCPUs (AMD EPYC).", "Together these used 33 vCPU-hours."]}}